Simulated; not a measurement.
{"formula": "SrCuAuP", "space_group": "P4/nmm", "property": "electric field gradients and quadrupole couplings", "method": {"name": "r²SCAN", "program": "dft", "known_error": "These runs use's own PAW data, which differ from the ground state's."}, "notes": ["The gradients are for atoms at rest. Vzz is the tensor's principal value of largest size. A coupling is the size of eQVzz/h, for the isotope's tabulated quadrupole moment Q (Stone, IAEA, INDC(NDS)-0833, 2021).", "Spin–orbit coupling is left out, which can move the gradients at and beside Au. In our tests it moved some heavy elements' by next to nothing, and Bi's in Bi₂Se₃ by over half."], "caution": "Some of these results are doubtful; see the notes after them.", "values": {"sites": {"Sr": {"Vzz_1e21_V_per_m2": -1.46, "asymmetry": 0.0, "isotope": "87Sr", "quadrupole_coupling_size_MHz": 10.8, "highest_NQR_line_MHz": 1.8}, "Cu": {"Vzz_1e21_V_per_m2": 1.52, "asymmetry": 0.0, "isotope": "63Cu", "quadrupole_coupling_size_MHz": 8.08, "highest_NQR_line_MHz": 4.04}, "Au": {"Vzz_1e21_V_per_m2": 39.8, "asymmetry": 0.0, "Vzz_axis": "along c", "isotope": "197Au", "quadrupole_coupling_size_MHz": 526, "highest_NQR_line_MHz": 263}, "P": {"Vzz_1e21_V_per_m2": -1.28, "asymmetry": 0.0}}}, "structure": {"origin_choice": 2, "cell": {"a": 3.903, "c": 10.8}, "sites": [["Sr", "2c", 0.25, 0.25, 0.2507], ["Cu", "2a", 0.75, 0.25, 0], ["Au", "2b", 0.75, 0.25, 0.5], ["P", "2c", 0.25, 0.25, 0.8755]], "relaxed_in": "r²SCAN", "starting_structure": "a calculated one from the Alexandria database"}, "ground_state": {"method": "r²SCAN", "program": "dft", "energy_above_hull_meV_per_atom": 96, "magnetic_order": "none"}, "notes_on_the_results": {"notes": ["By Löwdin's projections in the DFT code, Au's d orbitals hold 9.71 electrons, and dxy + dx²−y² − (dxz + dyz)/2 − dz² is −0.02, with z along the axis of Vzz. These counts move charge from anions to cations, so they compare only between sites with like neighbours, and to about 0.03 electron. A positive imbalance makes Vzz more positive, but uneven p orbitals, which aren't counted, often outweigh it.", "The gradient at Au is less sure than the known error says. Those of linear gold(I) were 11 to 38% too small, and those of square-planar gold(III) up to 1.9 mm/s off, most of all where the measured one is near zero.", "At Sr, Cu and P, a coarser mesh of k-points may change the gradient by up to a quarter, or by 0.04 × 10²¹ V/m² where it is small."]}, "run_times": {"this_property": ["r²SCAN single point with electric field gradients (8 atoms, 2,420 k-points): 89 s on 4 vCPUs (Intel Xeon).", "r²SCAN single point with electric field gradients on a coarser k-mesh as a check (8 atoms, 1,152 k-points): 40 s on 4 vCPUs (Intel Xeon).", "r²SCAN single point (8 atoms, 588 k-points): 27 s on 4 vCPUs (Intel Xeon).", "Together these used 10 vCPU-minutes."]}}